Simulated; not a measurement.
{"material": "amorphous B₄₃N₂₉C₂₈ at 3.231 g/cm³", "family": "covalent amorphous films", "design": {"base": "B", "second": "N", "second_percent": 29, "third": "C", "third_percent": 28, "fourth": null, "fourth_percent": 0, "packing": 95}, "nominal_atomic_percent": {"B": 43.0, "C": 28.0, "N": 29.0}, "method": "One cell of this glass, which learned potentials quenched from the melt and DFT then relaxed. One cell's values scatter about the glass's. Springs hindered gas molecules from forming while it was hot, and where there is Si they also hinder any O from bonding to C or H. The density is an input. So fast a quench leaves far more dangling bonds than a real film has, and the composition may really crystallise or unmix. VASP then calculated the cells in r²SCAN+rVV10 at one k-point, without spin. A cell counts as relaxed if no force is over 0.15 eV/Å. A learned potential proposes how the ions follow a strain or a field, and directions in which it slides are pinned. That can leave one cell's modulus a fifth too high. The moduli are Voigt's averages, an upper bound. Neighbours are counted within 0.4 Å of the sum of their covalent radii but not across four-membered rings, and their means are over the atoms other than hydrogen. The mean bond length averages each kind of bond's median, and leaves out bonds to hydrogen. The formation energy is from the elements' crystals and molecules, whose runs had their own cutoff and k-meshes, with no correction. The electrons' responses are plain r²SCAN's. The spectrum is of independent electrons on a finer mesh, with the empty bands raised by HSE06's shift. The index is at 633 nm, from ε∞ in a finite field, with that spectrum's dispersion. A defect's absorption can pull a cell's index below √ε∞.", "check_against_measurements": {"summary": "Against measurements on deposited films, at their measured densities, this method's mean error, and its root-mean-square error in a change, were: Young's modulus 15% high and 31% (9 cases, and 4 with no value); index 31% high and 76% (10 cases, and 7 with no value); dielectric constant κ 4% low and 23% (13 cases, and 1 with no value). Over amorphous materials of all sorts, they were 1% high and 2% for 50 bond lengths, and 1% high and 13% for 53 coordination numbers. The index did no better than predicting no change. No formation energy or thermal conductivity was compared.", "properties": {"Young's modulus": {"bar": "missed, with an error in a change of 31%, against a bar of 22% and 143% for predicting no change", "least_change_taken_as_resolved": "37%"}, "dielectric constant κ": {"bar": "missed, with an error in a change of 23%, against a bar of 15% and 40% for predicting no change", "least_change_taken_as_resolved": "27%"}, "mean bond length": {"bar": "missed, with an error in a change of 2.7% among films, against a bar of 2% and 22% for predicting no change", "least_change_taken_as_resolved": "4%"}, "mean coordination number": {"bar": "missed, with an error in a change of 13% (15% among films), against a bar of 10% and 69% for predicting no change", "least_change_taken_as_resolved": "17%"}}, "failed": {"refractive index": "an error in a change of 76%, against a bar of 3.5% and 18% for predicting no change"}}, "atoms_in_the_cell": {"B": 43, "C": 28, "N": 29}, "density_g_per_cm3": 3.231, "youngs_modulus_gpa": 637.606, "mean_coordination": 3.96, "mean_bond_length_angstrom": 1.565, "formation_energy_ev_per_atom": -0.263, "pressure_gpa": 20.351, "bulk_modulus_gpa": 366.437, "shear_modulus_gpa": 263.474, "failures": [], "structure_from_the_learned_potential": {"cubic_cell_side_angstrom": 8.529, "positions_angstrom": {"B": [[6.932, 7.185, 4.296], [8.238, 4.928, 3.405], [8.518, 0.311, 4.662], [6.013, 7.113, 6.823], [8.203, 5.718, 6.201], [1.889, 6.84, 7.605], [2.41, 0.128, 5.588], [3.804, 7.395, 6.297], [2.836, 0.404, 8.261], [5.33, 2.862, 4.784], [0.971, 2.062, 6.172], [3.543, 6.841, 3.812], [7.446, 3.669, 1.384], [4.605, 6.434, 8.311], [6.508, 6.105, 1.927], [6.688, 5.102, 8.132], [3.004, 6.373, 1.567], [6.515, 1.065, 3.666], [5.39, 3.958, 0.059], [6.074, 3.902, 6.904], [5.666, 4.312, 1.976], [5.005, 0.277, 4.985], [3.122, 4.745, 0.286], [1.44, 7.548, 1.172], [7.24, 0.388, 6.54], [1.082, 6.594, 4.961], [7.932, 7.217, 8.33], [8.142, 3.341, 7.593], [0.252, 0.924, 8.471], [2.152, 1.471, 1.762], [6.481, 1.495, 0.957], [8.022, 2.85, 3.274], [1.52, 8.44, 3.45], [1.554, 4.793, 6.782], [2.414, 4.666, 4.57], [7.992, 8.312, 2.162], [5.38, 0.811, 8.283], [1.582, 6.235, 2.581], [5.021, 7.946, 2.36], [3.799, 3.685, 6.492], [0.631, 5.159, 0.584], [4.888, 5.387, 5.382], [3.275, 2.451, 7.965]], "C": [[3.676, 1.596, 1.597], [3.196, 4.651, 1.891], [8.47, 2.52, 1.86], [2.406, 1.683, 5.527], [4.369, 4.421, 2.859], [6.918, 2.705, 6.839], [4.466, 3.053, 3.508], [6.814, 2.448, 4.208], [1.748, 2.934, 8.474], [1.923, 3.516, 3.71], [3.577, 2.132, 6.354], [3.991, 1.215, 0.306], [0.219, 3.312, 5.468], [4.93, 1.578, 5.887], [4.751, 5.75, 3.854], [5.898, 8.148, 0.935], [5.356, 7.774, 8.139], [6.064, 1.454, 6.977], [7.53, 2.474, 5.491], [0.471, 3.669, 4.11], [5.147, 0.686, 3.274], [7.943, 1.228, 1.33], [7.165, 7.384, 1.212], [4.425, 1.868, 2.789], [2.294, 2.128, 4.106], [5.567, 5.464, 0.682], [1.405, 2.797, 1.443], [1.919, 3.944, 2.277]], "N": [[8.271, 1.231, 5.676], [3.688, 7.909, 4.962], [0.86, 7.606, 2.486], [6.334, 7.913, 5.573], [2.717, 4.491, 5.942], [8.099, 6.093, 4.601], [0.799, 6.662, 0.166], [7.054, 4.744, 2.451], [6.09, 3.007, 1.051], [1.702, 0.413, 0.647], [7.196, 6.229, 7.229], [5.848, 6.669, 3.254], [4.684, 6.274, 6.544], [2.687, 8.081, 7.05], [1.74, 4.41, 8.29], [3.68, 7.352, 2.406], [2.165, 6.041, 4.016], [5.208, 4.054, 5.758], [0.702, 2.267, 7.718], [8.133, 8.456, 7.6], [0.147, 4.28, 6.468], [1.947, 1.185, 3.207], [3.159, 6.24, 0.015], [7.534, 8.498, 3.65], [4.018, 3.8, 8.04], [1.186, 6.233, 6.43], [7.914, 4.366, 0.164], [1.218, 8.079, 4.845], [0.841, 5.053, 2.162]]}}, "structure_relaxed_by_dft": {"cubic_cell_side_angstrom": 8.529, "positions_angstrom": {"B": [[6.924, 7.18, 4.293], [8.235, 4.934, 3.431], [8.508, 0.311, 4.661], [6.01, 7.091, 6.827], [8.205, 5.707, 6.202], [1.877, 6.841, 7.581], [2.415, 0.136, 5.574], [3.819, 7.391, 6.312], [2.836, 0.409, 8.243], [5.326, 2.848, 4.799], [0.983, 2.056, 6.155], [3.527, 6.822, 3.834], [7.464, 3.686, 1.407], [4.608, 6.429, 8.311], [6.501, 6.093, 1.923], [6.697, 5.101, 8.149], [2.992, 6.413, 1.548], [6.507, 1.062, 3.667], [5.386, 3.99, 0.092], [6.056, 3.891, 6.921], [5.655, 4.308, 2.012], [4.998, 0.276, 4.991], [3.127, 4.759, 0.279], [1.465, 7.508, 1.175], [7.218, 0.387, 6.537], [1.076, 6.613, 4.945], [7.939, 7.188, 8.324], [8.151, 3.337, 7.587], [0.281, 0.918, 8.47], [2.139, 1.448, 1.755], [6.472, 1.559, 0.946], [8.015, 2.815, 3.268], [1.551, 8.428, 3.427], [1.575, 4.809, 6.765], [2.414, 4.676, 4.551], [7.996, 8.29, 2.17], [5.398, 0.821, 8.3], [1.567, 6.224, 2.579], [5.033, 7.918, 2.397], [3.808, 3.694, 6.462], [0.645, 5.15, 0.566], [4.892, 5.392, 5.375], [3.28, 2.453, 7.966]], "C": [[3.678, 1.598, 1.588], [3.2, 4.643, 1.894], [8.492, 2.504, 1.846], [2.415, 1.685, 5.522], [4.354, 4.422, 2.893], [6.919, 2.704, 6.846], [4.408, 3.043, 3.549], [6.797, 2.455, 4.201], [1.768, 2.934, 8.471], [1.919, 3.53, 3.705], [3.572, 2.144, 6.372], [4.004, 1.202, 0.305], [0.226, 3.296, 5.459], [4.936, 1.586, 5.877], [4.735, 5.754, 3.861], [5.887, 8.079, 0.954], [5.354, 7.784, 8.143], [6.062, 1.461, 6.976], [7.528, 2.483, 5.492], [0.459, 3.665, 4.089], [5.129, 0.689, 3.266], [7.936, 1.237, 1.313], [7.168, 7.376, 1.203], [4.395, 1.865, 2.789], [2.364, 2.148, 4.082], [5.567, 5.462, 0.695], [1.422, 2.786, 1.437], [1.914, 3.943, 2.274]], "N": [[8.261, 1.22, 5.679], [3.69, 7.901, 4.972], [0.846, 7.611, 2.476], [6.334, 7.912, 5.581], [2.748, 4.537, 5.924], [8.079, 6.094, 4.591], [0.798, 6.654, 0.147], [7.054, 4.754, 2.468], [6.074, 3.027, 1.09], [1.714, 0.398, 0.644], [7.19, 6.2, 7.235], [5.826, 6.68, 3.25], [4.709, 6.28, 6.553], [2.676, 8.085, 7.045], [1.756, 4.409, 8.279], [3.654, 7.367, 2.421], [2.14, 6.045, 4.002], [5.227, 4.06, 5.756], [0.72, 2.256, 7.711], [8.119, 8.457, 7.611], [0.155, 4.278, 6.468], [1.938, 1.188, 3.195], [3.163, 6.253, 0.004], [7.525, 8.511, 3.64], [4.034, 3.802, 8.039], [1.167, 6.248, 6.405], [7.917, 4.361, 0.178], [1.216, 8.091, 4.821], [0.848, 5.036, 2.146]]}}, "run_times": ["melt and quenches on learned NEPs in LAMMPS, and an anneal on PET-MAD-S 1.6, 6 runs (100 atoms): 6,522 to 7,109 s each on 4 vCPUs (AMD EPYC).", "r²SCAN+rVV10 relaxation in VASP, 5 runs (100 atoms): 316 to 839 s each on 16 vCPUs (AMD EPYC, Intel Xeon).", "r²SCAN response to a field in VASP, 3 runs (100 atoms): 384 to 759 s each on 16 vCPUs (AMD EPYC).", "r²SCAN+rVV10 force constants in VASP, with no result, 2 runs: 346 to 413 s each on 16 vCPUs (AMD EPYC).", "r²SCAN+rVV10 elastic constants in VASP, with no result: 226 s on 16 vCPUs (Intel Xeon).", "HSE06 levels in VASP, 3 runs (100 atoms): 49 to 113 s each on 16 vCPUs (AMD EPYC).", "r²SCAN optical spectrum in VASP, 3 runs (100 atoms): 151 to 179 s each on 16 vCPUs (AMD EPYC, Intel Xeon).", "r²SCAN+rVV10 force constants in VASP (100 atoms): 627 s on 16 vCPUs (AMD EPYC).", "r²SCAN+rVV10 elastic constants in VASP, 4 runs (100 atoms): 530 to 664 s each on 16 vCPUs (AMD EPYC, Intel Xeon)."]}